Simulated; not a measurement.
{"series": "Crystals in Pnma with 4 P and 4+4 X in the primitive cell: Hall coefficients", "what_changes": "the element X, and at times its site or the structure's type", "about": "These values are gathered from the members' own records, and the series may have further members that aren't given here. A pair of members is compared in the methods that have both. The methods disagree on it if two put it in opposite orders, each by more than any stated margin, and it's otherwise too close to tell if one is within that margin. Signs are counted likewise. A percentage is null where the mean size is within the margin. Agreement between methods doesn't show that they're right.", "quantities": [{"quantity": "the mean weak-field Hall coefficient at 295 K, for equal mean free paths, in 1e-10 m³/C", "methods_and_checks": ["Plane-wave PAW DFT, on perfect crystals at zero pressure, some of which may really be disordered, or stable only at another pressure or temperature. The main method is r²SCAN. Every method takes the main one's 0 K lattice. The transport is semiclassical, and the scattering isn't calculated: all states are assumed to have equal paths. The mean is a third of the Hall tensor's trace, and is negative for electrons. Our Hall coefficients missed their lab check, which was fixed beforehand for equal paths. In 15 nonmagnetic compounds at room temperature, two of them silicides and none an aluminide, the main method's differed from the measured ones by a median 59%, with one sign wrong, and 5 of 14 elements' signs were wrong too. For equal times the compounds' differed by 57%, with no sign wrong. With the phonons' own scattering they differed by 39%, with no sign wrong, in the 14 that gave a value. Most of the measurements are of films or were read off figures, and three doubtful ones were left out. Other studies of three of our worst misses, which we looked for only afterwards, differ from those used by up to tenfold and lie nearer to ours, so these figures may overstate our errors up to twofold."], "members": [{"member": "V2P (Pnma)", "note": "In HSE06 the program warned of a possible lower state, with a gap or unpaired spins, though true metals can get that warning too. None was searched for. In r²SCAN its bands' parts of the mean Hall coefficient for equal paths nearly cancel, so unequal scattering could change even its sign.", "r²SCAN": -1.12, "PBEsol": -0.791, "LAK": -1.44, "HSE06": -1.74}, {"member": "Ru2P (Pnma)", "note": "In HSE06 the program warned of a possible lower state, with a gap or unpaired spins, though true metals can get that warning too. None was searched for. For a field along at least one axis, the Hall coefficient's sign depends on the scattering. In r²SCAN its bands' parts of the mean Hall coefficient for equal paths nearly cancel, so unequal scattering could change even its sign.", "r²SCAN": -1.13, "PBEsol": -1.6, "LAK": -0.064, "HSE06": 0.464, "r²SCAN with spin–orbit coupling": -1.9}, {"member": "Re2P (Pnma)", "note": "In HSE06 the program warned of a possible lower state, with a gap or unpaired spins, though true metals can get that warning too. None was searched for.", "r²SCAN": -0.821, "PBEsol": -0.803, "LAK": -0.895, "HSE06": -0.874, "r²SCAN with spin–orbit coupling": -0.381}], "agreement": {"margin": 0.05, "all methods": {"on_each_member's_sign": {"agree": 2, "disagree": 1}, "on_each_pair's_order": {"agree": 0, "disagree": 2, "too_close_to_tell": 1}}, "PBEsol against r²SCAN": {"on_each_member's_sign": {"agree": 3, "disagree": 0}, "on_each_pair's_order": {"agree": 1, "disagree": 0, "too_close_to_tell": 2}, "mean_difference": -0.041, "mean_absolute_difference_as_percent_of_the_mean_size": 26.6, "mean_absolute_difference_in_changes_between_members_as_percent_of_their_mean_size": 258.6}, "LAK against r²SCAN": {"on_each_member's_sign": {"agree": 3, "disagree": 0}, "on_each_pair's_order": {"agree": 1, "disagree": 1, "too_close_to_tell": 1}, "mean_difference": 0.224, "mean_absolute_difference_as_percent_of_the_mean_size": 47.5, "mean_absolute_difference_in_changes_between_members_as_percent_of_their_mean_size": 448.5}, "HSE06 against r²SCAN": {"on_each_member's_sign": {"agree": 2, "disagree": 1}, "on_each_pair's_order": {"agree": 1, "disagree": 1, "too_close_to_tell": 1}, "mean_difference": 0.307, "mean_absolute_difference_as_percent_of_the_mean_size": 73.8, "mean_absolute_difference_in_changes_between_members_as_percent_of_their_mean_size": 716.5}, "r²SCAN with spin–orbit coupling against r²SCAN": {"on_each_member's_sign": {"agree": 2, "disagree": 0}, "on_each_pair's_order": {"agree": 1, "disagree": 0}, "mean_difference": -0.165, "mean_absolute_difference_as_percent_of_the_mean_size": 62.0, "mean_absolute_difference_in_changes_between_members_as_percent_of_their_mean_size": 391.6}}}, {"quantity": "the mean weak-field Hall coefficient at 295 K, for equal relaxation times, in 1e-10 m³/C", "methods_and_checks": ["Plane-wave PAW DFT, on perfect crystals at zero pressure, some of which may really be disordered, or stable only at another pressure or temperature. The main method is r²SCAN. Every method takes the main one's 0 K lattice. The transport is semiclassical, and the scattering isn't calculated: all states are assumed to have equal times. The mean is a third of the Hall tensor's trace, and is negative for electrons. Our Hall coefficients missed their lab check, which was fixed beforehand for equal paths. In 15 nonmagnetic compounds at room temperature, two of them silicides and none an aluminide, the main method's differed from the measured ones by a median 59%, with one sign wrong, and 5 of 14 elements' signs were wrong too. For equal times the compounds' differed by 57%, with no sign wrong. With the phonons' own scattering they differed by 39%, with no sign wrong, in the 14 that gave a value. Most of the measurements are of films or were read off figures, and three doubtful ones were left out. Other studies of three of our worst misses, which we looked for only afterwards, differ from those used by up to tenfold and lie nearer to ours, so these figures may overstate our errors up to twofold."], "members": [{"member": "V2P (Pnma)", "note": "In HSE06 the program warned of a possible lower state, with a gap or unpaired spins, though true metals can get that warning too. None was searched for. In r²SCAN its bands' parts of the mean Hall coefficient for equal paths nearly cancel, so unequal scattering could change even its sign.", "r²SCAN": -2.25, "PBEsol": -2.02, "LAK": -2.39, "HSE06": -2.41}, {"member": "Ru2P (Pnma)", "note": "In HSE06 the program warned of a possible lower state, with a gap or unpaired spins, though true metals can get that warning too. None was searched for. For a field along at least one axis, the Hall coefficient's sign depends on the scattering. In r²SCAN its bands' parts of the mean Hall coefficient for equal paths nearly cancel, so unequal scattering could change even its sign.", "r²SCAN": -6.96, "PBEsol": -5.84, "LAK": -6.61, "HSE06": -4.29, "r²SCAN with spin–orbit coupling": -7.78}, {"member": "Re2P (Pnma)", "note": "In HSE06 the program warned of a possible lower state, with a gap or unpaired spins, though true metals can get that warning too. None was searched for.", "r²SCAN": -1.52, "PBEsol": -1.5, "LAK": -1.61, "HSE06": -1.5, "r²SCAN with spin–orbit coupling": -0.904}], "agreement": {"margin": 0.05, "all methods": {"on_each_member's_sign": {"agree": 3, "disagree": 0}, "on_each_pair's_order": {"agree": 3, "disagree": 0}}, "PBEsol against r²SCAN": {"on_each_member's_sign": {"agree": 3, "disagree": 0}, "on_each_pair's_order": {"agree": 3, "disagree": 0}, "mean_difference": 0.457, "mean_absolute_difference_as_percent_of_the_mean_size": 12.8, "mean_absolute_difference_in_changes_between_members_as_percent_of_their_mean_size": 20.2}, "LAK against r²SCAN": {"on_each_member's_sign": {"agree": 3, "disagree": 0}, "on_each_pair's_order": {"agree": 3, "disagree": 0}, "mean_difference": 0.04, "mean_absolute_difference_as_percent_of_the_mean_size": 5.4, "mean_absolute_difference_in_changes_between_members_as_percent_of_their_mean_size": 9.0}, "HSE06 against r²SCAN": {"on_each_member's_sign": {"agree": 3, "disagree": 0}, "on_each_pair's_order": {"agree": 3, "disagree": 0}, "mean_difference": 0.843, "mean_absolute_difference_as_percent_of_the_mean_size": 26.6, "mean_absolute_difference_in_changes_between_members_as_percent_of_their_mean_size": 52.0}, "r²SCAN with spin–orbit coupling against r²SCAN": {"on_each_member's_sign": {"agree": 2, "disagree": 0}, "on_each_pair's_order": {"agree": 1, "disagree": 0}, "mean_difference": -0.102, "mean_absolute_difference_as_percent_of_the_mean_size": 16.9, "mean_absolute_difference_in_changes_between_members_as_percent_of_their_mean_size": 26.4}}}, {"quantity": "the transverse magnetoresistance at 295 K, in 10 T and for a path of 10 nm, in %", "methods_and_checks": ["Plane-wave PAW DFT, on perfect crystals at zero pressure, some of which may really be disordered, or stable only at another pressure or temperature. The main method is r²SCAN. Every method takes the main one's 0 K lattice. The transport is semiclassical, and the scattering isn't calculated: all states are assumed to have equal paths. It's a mean over three axes at right angles, and has no lab check."], "members": [{"member": "V2P (Pnma)", "note": "In HSE06 the program warned of a possible lower state, with a gap or unpaired spins, though true metals can get that warning too. None was searched for.", "r²SCAN": 2.4, "PBEsol": 2.4, "LAK": 2.4, "HSE06": 2.4}, {"member": "Ru2P (Pnma)", "note": "In HSE06 the program warned of a possible lower state, with a gap or unpaired spins, though true metals can get that warning too. None was searched for.", "r²SCAN": 2.9, "PBEsol": 2.7, "LAK": 2.9, "HSE06": 2.6, "r²SCAN with spin–orbit coupling": 2.8}, {"member": "Re2P (Pnma)", "note": "In HSE06 the program warned of a possible lower state, with a gap or unpaired spins, though true metals can get that warning too. None was searched for.", "r²SCAN": 1.1, "PBEsol": 1.2, "LAK": 0.96, "HSE06": 0.78, "r²SCAN with spin–orbit coupling": 1.4}], "agreement": {"margin": 0.01, "all methods": {"on_each_member's_sign": {"agree": 3, "disagree": 0}, "on_each_pair's_order": {"agree": 3, "disagree": 0}}, "PBEsol against r²SCAN": {"on_each_member's_sign": {"agree": 3, "disagree": 0}, "on_each_pair's_order": {"agree": 3, "disagree": 0}, "mean_difference": -0.0333, "mean_absolute_difference_as_percent_of_the_mean_size": 4.7, "mean_absolute_difference_in_changes_between_members_as_percent_of_their_mean_size": 16.7}, "LAK against r²SCAN": {"on_each_member's_sign": {"agree": 3, "disagree": 0}, "on_each_pair's_order": {"agree": 3, "disagree": 0}, "mean_difference": -0.0467, "mean_absolute_difference_as_percent_of_the_mean_size": 2.2, "mean_absolute_difference_in_changes_between_members_as_percent_of_their_mean_size": 7.8}, "HSE06 against r²SCAN": {"on_each_member's_sign": {"agree": 3, "disagree": 0}, "on_each_pair's_order": {"agree": 3, "disagree": 0}, "mean_difference": -0.207, "mean_absolute_difference_as_percent_of_the_mean_size": 9.7, "mean_absolute_difference_in_changes_between_members_as_percent_of_their_mean_size": 17.8}, "r²SCAN with spin–orbit coupling against r²SCAN": {"on_each_member's_sign": {"agree": 2, "disagree": 0}, "on_each_pair's_order": {"agree": 1, "disagree": 0}, "mean_difference": 0.1, "mean_absolute_difference_as_percent_of_the_mean_size": 10.0, "mean_absolute_difference_in_changes_between_members_as_percent_of_their_mean_size": 22.2}}}]}